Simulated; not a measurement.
{"formula": "Nd2(XeF2)5(AsF6)6", "space_group": "C2/m", "property": "orbital make-up of the electronic states", "method": {"name": "r²SCAN+rVV10, with Löwdin's projections of the states", "program": "our DFT code", "known_error": "In our tests on 61 crystals, our DFT code and VASP agreed within 0.05 eV on a centre and 1 point on a share nine times in ten, but another choice of orbitals often changes a share by 10 to 60% of itself, and typically moves a centre by 0.1 eV, or by 0.3 for an early metal's d and 0.7 for a metal's p."}, "notes": ["Our DFT code projects the states on free atoms' orbitals, made orthogonal by Löwdin's method, and our own script averages over energy, so counts and shares are approximate.", "A shell's centre is the mean energy of the middle 80% of its filled states, over all its element's atoms, and its marks are the means around their 10% and 90% points. Its count includes its share of the bonds, so a formally empty shell has one too.", "What a shell has below the lowest energy that is counted, as in the 2s bands of N, O and F, is left out, so its count can be short.", "Energies are from the valence-band top, and states are counted down to −12 eV, or −17 for As 4s. A shell may have gaps between its marks, so its centre is a mean and needn't be a level. Weight in a distant band can pull a mark far out, and the centre too.", "The shares of the highest filled and the lowest empty state are means over any states that are degenerate with them. Those within 0.3 eV can differ, since a flatter band nearby can outweigh that state.", "The rest of the states lies in shells that aren't named, such as most elements' outer s, or in no orbital, as between the atoms. Most metals' empty p shells aren't projected on, so their neighbours' counts and shares take in part of that weight.", "The d shell of Nd is wide enough to take in part of the neighbours' states, so its weight in the filled states can be too high.", "These states are calculated without spin–orbit coupling, which would split Xe 5p.", "The remaining notes are on the crystal's structure and ground state.", "Nd is calculated as trivalent, with its 4f electrons held in the core, so their moment and levels are left out. Its PAW file is pslibrary's, regenerated with an added f projector that was set by agreement with VASP.", "The gap in r²SCAN+rVV10 is usually too narrow, but the 4f levels that are left out, above all Pr's and Tb's, can really lie inside a wide gap, and make the real one narrower still.", "With spin–orbit coupling a gap in r²SCAN+rVV10 is usually too narrow, so it needn't be nearer the real one than the gap without.", "The ground state's values with spin–orbit coupling are our DFT code's without it, plus the changes that VASP finds in r²SCAN, since our DFT code can't add it with our PAW files that hold 4f electrons in the core."], "caution": "The crystal's structure or ground state is in some doubt; see the notes after the results.", "structure": {"cell": {"a": 34.478, "b": 5.804, "c": 9.942, "beta": 103.99}, "sites": [["Nd", "4i", 0.1179, 0, 0.3013], ["As", "4i", 0.3223, 0, 0.4415], ["As", "4i", 0.3679, 0, 0.9723], ["As", "4i", 0.4657, 0, 0.6741], ["Xe", "2a", 0, 0, 0], ["Xe", "4i", 0.0922, 0, 0.7049], ["Xe", "4i", 0.2247, 0, 0.1286], ["F", "4i", 0.0533, 0, 0.1377], ["F", "4i", 0.0717, 0, 0.8715], ["F", "4i", 0.1173, 0, 0.5346], ["F", "4i", 0.1771, 0, 0.2248], ["F", "4i", 0.2685, 0, 0.035], ["F", "4i", 0.2765, 0, 0.4795], ["F", "4i", 0.3246, 0, 0.8427], ["F", "4i", 0.3703, 0, 0.4199], ["F", "4i", 0.4132, 0, 0.0903], ["F", "4i", 0.4593, 0, 0.4984], ["F", "4i", 0.4662, 0, 0.8481], ["F", "8j", 0.0002, 0.282, 0.698], ["F", "8j", 0.0738, 0.2897, 0.3506], ["F", "8j", 0.1125, 0.2902, 0.126], ["F", "8j", 0.1498, 0.2831, 0.9417], ["F", "8j", 0.1619, 0.2905, 0.4221], ["F", "8j", 0.1914, 0.2831, 0.6775]], "relaxed_in": "r²SCAN+rVV10", "starting_structure": "a measured one from the Crystallography Open Database"}, "values": {"filled_shells": {"Nd 5d": {"electrons_per_atom": 0.9, "centre_eV": -4.11, "lower_mark_eV": -6.4, "upper_mark_eV": -2.3}, "As 4s": {"electrons_per_atom": 0.6, "centre_eV": -9.41, "lower_mark_eV": -9.6, "upper_mark_eV": -9.3}, "As 4p": {"electrons_per_atom": 0.9, "centre_eV": -5.65, "lower_mark_eV": -6.0, "upper_mark_eV": -4.5}, "Xe 5p": {"electrons_per_atom": 4.6, "centre_eV": -1.87, "lower_mark_eV": -5.3, "upper_mark_eV": -0.1}, "F 2p": {"electrons_per_atom": 5.5, "centre_eV": -2.76, "lower_mark_eV": -5.6, "upper_mark_eV": -1.2}}, "shares_within_0.3_eV_of_the_valence_band_top_percent": {"Xe 5p": 57, "F 2p": 42, "the rest": 1}, "shares_within_0.3_eV_of_the_conduction_band_bottom_percent": {"Xe 5p": 60, "F 2p": 28, "Nd 5d": 5, "the rest": 8}, "shares_of_the_highest_filled_state_percent": {"Xe 5p": 58, "F 2p": 41, "the rest": 1}, "shares_of_the_lowest_empty_state_percent": {"Xe 5p": 60, "F 2p": 26, "Nd 5d": 5, "the rest": 9}}, "ground_state": {"method": "r²SCAN+rVV10", "program": "our DFT code", "energy_above_hull_meV_per_atom": 0, "magnetic_order_without_4f_moments": "none"}, "notes_on_the_results": {"notes": ["The remaining notes are on the crystal's structure and ground state.", "The ground state's band edges weren't searched for again with spin–orbit coupling, so its gap with that may be too wide."]}, "run_times": {"this_property": ["Our DFT code, r²SCAN+rVV10 single point with density of states (59 atoms, 75 k-points, 600-point k-mesh for the density of states): 6.6 min on 16 vCPUs (AMD EPYC)."]}}